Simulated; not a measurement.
{"material": "amorphous La₀.₉Hf₀.₁O₁.₅₅ on SiGe", "family": "amorphous insulators on silicon, germanium and other cubic channels", "design": {"channel": "SiGe", "host": "La", "guest": "Hf", "share": 0.1, "nitrogen": 0}, "what": "one periodic stack of amorphous La₀.₉Hf₀.₁O₁.₅₅ and SiGe(001), with two interfaces", "formula": "Hf4La36Ge44O78Si44", "method": "A stack is periodic, with two abrupt interfaces on SiGe(001), and has no native oxide, interlayer, hydrogen or fixed charge. The insulator has just enough extra anions to take the electrons of the faces' cut bonds. The channel is an unstrained, ordered cell of eight atoms, and not a random alloy. The insulator was melted and quenched between the faces by the learned potential PET-MAD, with every mass set to 25 u, under restraints that keep the channel whole, its back bonds free of anions, the anions apart and the film unpolarised. Then r²SCAN relaxed it for up to about eight steps at one k-point, with the channel's inner planes held, and lined up the two sides by the potentials at their atoms. The insulator's edges are medians over 6 cells of the glass alone, which PET-MAD quenched and r²SCAN relaxed. They are from PBE0 with 1/ε∞ of exact exchange, in one snapshot of PET-MAD's zero-point and 300 K vibrations. The channel's edges are HSE06's at r²SCAN's lattice, with the valence edge raised as spin–orbit coupling raises r²SCAN's. The code is our DFT code, but for the channel's lattice and spin–orbit shift and the glass's ε∞, which are VASP's.", "check_against_measurements": {"summary": "This method failed its check, against internal photoemission from one group on 12 channels and photoemission from seven groups on silicon. Between channels, a change in the insulator's conduction edge over the channel's valence edge was 0.68 eV off (root mean square), where 0.5 was allowed and predicting no change gives 0.70. A change of insulator was 0.69 eV off for electrons, against 0.64, and 0.87 for holes, against 0.92. Without silica, both were about twice as far off as predicting no change. Against internal photoemission, the conduction edges of insulators other than silica lay 0.5 eV too low on silicon, on average, and 0.5 eV too high on germanium. Barriers for holes were 0.7 eV too high on average, and Al₂O₃'s and HfO₂'s on silicon 0.9 to 2.3 eV too high. Nine of the alloy channels weren't compared, SiGe among them. The channel's gap, which the barrier for electrons subtracts, is unchecked, as are the density, the permittivity and the bonds.", "properties": {}}, "caveats": ["The potential feels no long-range field, and it sets where the ions near the interface end up, and so the interface's dipole. Melting eight pairs again in r²SCAN moved their mean barriers by up to 0.7 eV, and the standard errors leave that out.", "A stack has a gap if r²SCAN gives it over 0.3 eV at its one k-point. The others are averaged in, and the mean is unsound if they are the majority.", "By our own rule, a cell is partly crystallised if its cations' strongest Bragg peak is over half a perfect crystal's. Glassy ones have 0.15 to 0.4 of it, and some lie between.", "The hybrid's gaps of these glasses can miss those of real films by about 2 eV either way. Silica's is 9.9 eV against a measured 8.9 (Afanas'ev and Stesmans, 2000)."], "this_stack": {"electron_barrier_ev": 1.793, "hole_barrier_ev": 2.485, "r2scan_gap_at_one_k_point_ev": 1.099}, "mean_of_all_stacks": {"electron_barrier_ev": 2.165, "hole_barrier_ev": 2.112, "percent_with_a_gap": 80.0}, "partly_crystallised": false, "strongest_bragg_peak_of_the_cations": 0.299, "mean_atom_of_the_channel_faces": {"bonds_to_insulator_anions": 2.062, "bonds_to_insulator_cations": 0.0, "bonds_along_the_face": 0.0, "share_with_under_four_bonds": 0.0}, "largest_force_left_ev_angstrom": 0.085, "quench_ps": 14.4, "structure_from_learned_potential": {"lattice_angstrom": [[11.106, 0.0, 0.0], [0.0, 11.106, 0.0], [0.0, 0.0, 31.335]], "sites_fractional": [["Si", 0.97, 0.9719, 0.447], ["Ge", 0.2477, 0.2583, 0.4396], ["Si", 0.0076, 0.5098, 0.4428], ["Ge", 0.2198, 0.728, 0.4385], ["Si", 0.517, 0.0052, 0.4492], ["Ge", 0.7239, 0.2258, 0.4476], ["Si", 0.4744, 0.4626, 0.4413], ["Ge", 0.7515, 0.7599, 0.4406], ["Si", 0.1111, 0.3748, 0.3972], ["Ge", 0.3775, 0.1134, 0.4022], ["Si", 0.1067, 0.8736, 0.3988], ["Ge", 0.3763, 0.6162, 0.3991], ["Si", 0.6141, 0.3608, 0.3989], ["Ge", 0.8734, 0.1186, 0.4025], ["Si", 0.6145, 0.8782, 0.3987], ["Ge", 0.8723, 0.619, 0.3986], ["Si", 0.9957, 0.2435, 0.3554], ["Ge", 0.2427, 0.9966, 0.3563], ["Si", 0.996, 0.745, 0.3539], ["Ge", 0.2429, 0.4972, 0.3539], ["Si", 0.4956, 0.24, 0.3546], ["Ge", 0.7449, 0.9999, 0.355], ["Si", 0.4993, 0.7469, 0.3553], ["Ge", 0.7403, 0.4937, 0.3557], ["Si", 0.1223, 0.125, 0.3101], ["Ge", 0.3778, 0.375, 0.3101], ["Si", 0.1223, 0.625, 0.3101], ["Ge", 0.3778, 0.875, 0.3101], ["Si", 0.6223, 0.125, 0.3101], ["Ge", 0.8778, 0.375, 0.3101], ["Si", 0.6223, 0.625, 0.3101], ["Ge", 0.8778, 0.875, 0.3101], ["Si", 0.0027, 0.0, 0.2658], ["Ge", 0.2472, 0.25, 0.2658], ["Si", 0.0027, 0.5, 0.2658], ["Ge", 0.2472, 0.75, 0.2658], ["Si", 0.5027, 0.0, 0.2658], ["Ge", 0.7472, 0.25, 0.2658], ["Si", 0.5027, 0.5, 0.2658], ["Ge", 0.7472, 0.75, 0.2658], ["Si", 0.1223, 0.375, 0.2215], ["Ge", 0.3778, 0.125, 0.2215], ["Si", 0.1223, 0.875, 0.2215], ["Ge", 0.3778, 0.625, 0.2215], ["Si", 0.6223, 0.375, 0.2215], ["Ge", 0.8778, 0.125, 0.2215], ["Si", 0.6223, 0.875, 0.2215], ["Ge", 0.8778, 0.625, 0.2215], ["Si", 0.0027, 0.25, 0.1772], ["Ge", 0.2472, 0.0, 0.1772], ["Si", 0.0027, 0.75, 0.1772], ["Ge", 0.2472, 0.5, 0.1772], ["Si", 0.5027, 0.25, 0.1772], ["Ge", 0.7472, 0.0, 0.1772], ["Si", 0.5027, 0.75, 0.1772], ["Ge", 0.7472, 0.5, 0.1772], ["Si", 0.1223, 0.125, 0.1329], ["Ge", 0.3778, 0.375, 0.1329], ["Si", 0.1223, 0.625, 0.1329], ["Ge", 0.3778, 0.875, 0.1329], ["Si", 0.6223, 0.125, 0.1329], ["Ge", 0.8778, 0.375, 0.1329], ["Si", 0.6223, 0.625, 0.1329], ["Ge", 0.8778, 0.875, 0.1329], ["Si", 0.005, 0.0009, 0.0892], ["Ge", 0.248, 0.2467, 0.0869], ["Si", 0.0069, 0.4965, 0.0897], ["Ge", 0.2568, 0.7425, 0.0889], ["Si", 0.5079, 0.9937, 0.0879], ["Ge", 0.7451, 0.2532, 0.0876], ["Si", 0.5008, 0.5027, 0.0878], ["Ge", 0.7448, 0.7486, 0.0848], ["Si", 0.1211, 0.3732, 0.0427], ["Ge", 0.3868, 0.1207, 0.0448], ["Si", 0.1287, 0.8738, 0.0481], ["Ge", 0.4042, 0.6443, 0.0412], ["Si", 0.6169, 0.379, 0.0417], ["Ge", 0.8894, 0.1331, 0.0459], ["Si", 0.6131, 0.8685, 0.0367], ["Ge", 0.89, 0.624, 0.0454], ["Si", 0.9811, 0.2719, 0.9965], ["Ge", 0.2697, 0.9778, 0.0021], ["Si", 0.0364, 0.7327, 0.0045], ["Ge", 0.245, 0.5225, 0.0069], ["Si", 0.5183, 0.2292, 0.9987], ["Ge", 0.7441, 0.0218, 0.0048], ["Si", 0.4962, 0.8291, 0.9715], ["Ge", 0.7762, 0.4846, 0.0015], ["O", 0.2361, 0.0475, 0.9506], ["O", 0.8175, 0.1606, 0.5876], ["O", 0.824, 0.1548, 0.6949], ["La", 0.125, 0.8275, 0.616], ["Hf", 0.8008, 0.57, 0.8109], ["La", 0.735, 0.4908, 0.5227], ["O", 0.9757, 0.6696, 0.8022], ["O", 0.9808, 0.2221, 0.7895], ["La", 0.928, 0.6503, 0.9076], ["O", 0.1942, 0.2187, 0.491], ["O", 0.9162, 0.4728, 0.8489], ["O", 0.4275, 0.41, 0.7864], ["La", 0.2397, 0.9827, 0.5219], ["La", 0.9774, 0.3461, 0.7259], ["O", 0.7503, 0.7288, 0.7809], ["O", 0.5421, 0.3401, 0.5581], ["O", 0.3175, 0.8954, 0.586], ["La", 0.1928, 0.1692, 0.8167], ["O", 0.2906, 0.8758, 0.8757], ["O", 0.5096, 0.712, 0.9416], ["O", 0.2939, 0.664, 0.7941], ["O", 0.1226, 0.6597, 0.8751], ["O", 0.0635, 0.0684, 0.864], ["O", 0.2847, 0.4753, 0.9538], ["La", 0.0996, 0.5963, 0.538], ["O", 0.6236, 0.9028, 0.6822], ["O", 0.5228, 0.6251, 0.7456], ["Hf", 0.3755, 0.0038, 0.9047], ["La", 0.4969, 0.8411, 0.6192], ["La", 0.2376, 0.2835, 0.9271], ["O", 0.5396, 0.5182, 0.4827], ["O", 0.0179, 0.0243, 0.4918], ["O", 0.0332, 0.2147, 0.9522], ["La", 0.916, 0.2651, 0.8595], ["O", 0.9528, 0.918, 0.7597], ["O", 0.1949, 0.9724, 0.7854], ["La", 0.1331, 0.4158, 0.6375], ["La", 0.3304, 0.3466, 0.5372], ["La", 0.8524, 0.8335, 0.5411], ["O", 0.4385, 0.8462, 0.7336], ["O", 0.6413, 0.1479, 0.991], ["O", 0.5183, 0.015, 0.8621], ["La", 0.0673, 0.8553, 0.8278], ["La", 0.4915, 0.4985, 0.6127], ["Hf", 0.6261, 0.7791, 0.7334], ["O", 0.5241, 0.7483, 0.8295], ["O", 0.3651, 0.3716, 0.4572], ["O", 0.9094, 0.8399, 0.6196], ["O", 0.3213, 0.3513, 0.6157], ["O", 0.3196, 0.5579, 0.5448], ["O", 0.7751, 0.0992, 0.8459], ["O", 0.7563, 0.7009, 0.6941], ["O", 0.3957, 0.1164, 0.7814], ["La", 0.4018, 0.9063, 0.8035], ["La", 0.614, 0.43, 0.7372], ["O", 0.8004, 0.0146, 0.9507], ["O", 0.1249, 0.8089, 0.6969], ["La", 0.8535, 0.616, 0.6276], ["O", 0.5293, 0.0988, 0.6319], ["O", 0.6296, 0.2215, 0.7607], ["O", 0.3987, 0.668, 0.653], ["O", 0.1134, 0.6092, 0.4564], ["La", 0.3093, 0.1332, 0.6207], ["La", 0.613, 0.5175, 0.8999], ["O", 0.8664, 0.8706, 0.4604], ["La", 0.9452, 0.7157, 0.7313], ["La", 0.1261, 0.0157, 0.7175], ["La", 0.0018, 0.9915, 0.9287], ["La", 0.5915, 0.137, 0.5532], ["O", 0.8758, 0.6337, 0.5534], ["O", 0.1263, 0.0809, 0.5784], ["O", 0.1198, 0.2325, 0.6876], ["O", 0.3455, 0.8465, 0.9768], ["O", 0.5494, 0.6798, 0.5756], ["La", 0.7527, 0.3016, 0.6374], ["La", 0.6538, 0.1273, 0.9108], ["O", 0.3299, 0.1602, 0.8758], ["O", 0.6322, 0.5004, 0.8196], ["O", 0.096, 0.3745, 0.5672], ["O", 0.613, 0.1091, 0.4669], ["La", 0.9955, 0.2055, 0.541], ["O", 0.9516, 0.4663, 0.4875], ["O", 0.4617, 0.9359, 0.4896], ["O", 0.7661, 0.2757, 0.4989], ["O", 0.0786, 0.6166, 0.6164], ["O", 0.7237, 0.4783, 0.5962], ["O", 0.4105, 0.5397, 0.8707], ["O", 0.3818, 0.1354, 0.5497], ["O", 0.9833, 0.7977, 0.9624], ["La", 0.4992, 0.0605, 0.7116], ["O", 0.2626, 0.7754, 0.4898], ["O", 0.4584, 0.243, 0.9519], ["O", 0.7019, 0.7149, 0.4919], ["O", 0.5194, 0.9552, 0.9441], ["O", 0.5854, 0.391, 0.6684], ["La", 0.1278, 0.5256, 0.8158], ["O", 0.8763, 0.3657, 0.9822], ["La", 0.8028, 0.0837, 0.7666], ["La", 0.458, 0.7025, 0.5126], ["La", 0.5168, 0.2425, 0.8196], ["O", 0.9156, 0.4244, 0.6573], ["O", 0.6382, 0.9376, 0.7714], ["La", 0.3057, 0.6895, 0.7158], ["O", 0.1343, 0.635, 0.9846], ["O", 0.753, 0.6588, 0.8688], ["O", 0.1368, 0.3337, 0.8621], ["O", 0.0979, 0.5214, 0.7377], ["O", 0.9171, 0.8503, 0.8784], ["O", 0.76, 0.5563, 0.9517], ["O", 0.8191, 0.4766, 0.756], ["Hf", 0.4556, 0.585, 0.8093], ["La", 0.2998, 0.6692, 0.914], ["O", 0.6782, 0.9282, 0.5794], ["La", 0.7804, 0.9923, 0.6395], ["La", 0.7014, 0.8552, 0.8427], ["O", 0.6743, 0.3161, 0.8861], ["O", 0.3082, 0.0205, 0.6828], ["O", 0.0681, 0.8056, 0.5472]]}, "structure_after_r2scan": {"lattice_angstrom": [[11.106, 0.0, 0.0], [0.0, 11.106, 0.0], [0.0, 0.0, 31.335]], "sites_fractional": [["Si", 0.9743, 0.9767, 0.4459], ["Ge", 0.255, 0.2624, 0.4383], ["Si", 0.0118, 0.5114, 0.4426], ["Ge", 0.2229, 0.7312, 0.4382], ["Si", 0.521, 0.008, 0.4472], ["Ge", 0.7267, 0.2293, 0.4464], ["Si", 0.4785, 0.4694, 0.4392], ["Ge", 0.7574, 0.7639, 0.4406], ["Si", 0.1147, 0.3754, 0.3971], ["Ge", 0.3804, 0.1163, 0.4013], ["Si", 0.1099, 0.8745, 0.3985], ["Ge", 0.3775, 0.6215, 0.3983], ["Si", 0.6175, 0.3639, 0.3981], ["Ge", 0.8759, 0.1228, 0.4019], ["Si", 0.6192, 0.8781, 0.3983], ["Ge", 0.8753, 0.6214, 0.3989], ["Si", 0.9978, 0.246, 0.3547], ["Ge", 0.2448, 0.9975, 0.3558], ["Si", 0.9975, 0.7467, 0.3535], ["Ge", 0.245, 0.4989, 0.3537], ["Si", 0.4978, 0.2426, 0.3539], ["Ge", 0.7475, 0.0014, 0.3545], ["Si", 0.5011, 0.7491, 0.3546], ["Ge", 0.7436, 0.4959, 0.3553], ["Si", 0.1223, 0.125, 0.3101], ["Ge", 0.3778, 0.375, 0.3101], ["Si", 0.1223, 0.625, 0.3101], ["Ge", 0.3778, 0.875, 0.3101], ["Si", 0.6223, 0.125, 0.3101], ["Ge", 0.8778, 0.375, 0.3101], ["Si", 0.6223, 0.625, 0.3101], ["Ge", 0.8778, 0.875, 0.3101], ["Si", 0.0027, 0.0, 0.2658], ["Ge", 0.2472, 0.25, 0.2658], ["Si", 0.0027, 0.5, 0.2658], ["Ge", 0.2472, 0.75, 0.2658], ["Si", 0.5027, 0.0, 0.2658], ["Ge", 0.7472, 0.25, 0.2658], ["Si", 0.5027, 0.5, 0.2658], ["Ge", 0.7472, 0.75, 0.2658], ["Si", 0.1223, 0.375, 0.2215], ["Ge", 0.3778, 0.125, 0.2215], ["Si", 0.1223, 0.875, 0.2215], ["Ge", 0.3778, 0.625, 0.2215], ["Si", 0.6223, 0.375, 0.2215], ["Ge", 0.8778, 0.125, 0.2215], ["Si", 0.6223, 0.875, 0.2215], ["Ge", 0.8778, 0.625, 0.2215], ["Si", 0.0027, 0.25, 0.1772], ["Ge", 0.2472, 0.0, 0.1772], ["Si", 0.0027, 0.75, 0.1772], ["Ge", 0.2472, 0.5, 0.1772], ["Si", 0.5027, 0.25, 0.1772], ["Ge", 0.7472, 0.0, 0.1772], ["Si", 0.5027, 0.75, 0.1772], ["Ge", 0.7472, 0.5, 0.1772], ["Si", 0.1223, 0.125, 0.1329], ["Ge", 0.3778, 0.375, 0.1329], ["Si", 0.1223, 0.625, 0.1329], ["Ge", 0.3778, 0.875, 0.1329], ["Si", 0.6223, 0.125, 0.1329], ["Ge", 0.8778, 0.375, 0.1329], ["Si", 0.6223, 0.625, 0.1329], ["Ge", 0.8778, 0.875, 0.1329], ["Si", 0.0036, 0.0033, 0.0898], ["Ge", 0.2466, 0.249, 0.0874], ["Si", 0.0047, 0.4993, 0.0898], ["Ge", 0.2565, 0.7445, 0.0895], ["Si", 0.5072, 0.9954, 0.0885], ["Ge", 0.7456, 0.2548, 0.0875], ["Si", 0.4984, 0.5049, 0.0883], ["Ge", 0.7447, 0.7504, 0.0857], ["Si", 0.123, 0.3793, 0.0427], ["Ge", 0.3875, 0.1251, 0.0461], ["Si", 0.1313, 0.8799, 0.0495], ["Ge", 0.4062, 0.6507, 0.0417], ["Si", 0.6181, 0.385, 0.0424], ["Ge", 0.8925, 0.1365, 0.0455], ["Si", 0.6159, 0.873, 0.0377], ["Ge", 0.8911, 0.6308, 0.0457], ["Si", 0.982, 0.2801, 0.9972], ["Ge", 0.272, 0.9839, 0.0032], ["Si", 0.0382, 0.7426, 0.0057], ["Ge", 0.2466, 0.5317, 0.0076], ["Si", 0.5203, 0.2334, 0.0007], ["Ge", 0.7451, 0.028, 0.005], ["Si", 0.5013, 0.8426, 0.9731], ["Ge", 0.778, 0.4917, 0.0019], ["O", 0.2386, 0.0552, 0.9522], ["O", 0.8267, 0.1792, 0.587], ["O", 0.8279, 0.1565, 0.6943], ["La", 0.1377, 0.8323, 0.6167], ["Hf", 0.8122, 0.5897, 0.8125], ["La", 0.7352, 0.4976, 0.5253], ["O", 0.9846, 0.6895, 0.8046], ["O", 0.9979, 0.2424, 0.7894], ["La", 0.9352, 0.6677, 0.9084], ["O", 0.2045, 0.2227, 0.4898], ["O", 0.9242, 0.491, 0.8517], ["O", 0.4338, 0.4349, 0.7866], ["La", 0.2489, 0.9948, 0.5217], ["La", 0.9974, 0.3783, 0.7289], ["O", 0.7611, 0.7463, 0.7812], ["O", 0.5569, 0.3612, 0.556], ["O", 0.3288, 0.9124, 0.5867], ["La", 0.2102, 0.1878, 0.8167], ["O", 0.3008, 0.8948, 0.8766], ["O", 0.5184, 0.7288, 0.9418], ["O", 0.3044, 0.6906, 0.7952], ["O", 0.1316, 0.6807, 0.8775], ["O", 0.0779, 0.0891, 0.8658], ["O", 0.2884, 0.4882, 0.9544], ["La", 0.1058, 0.6038, 0.5376], ["O", 0.6302, 0.916, 0.6811], ["O", 0.5309, 0.6456, 0.7456], ["Hf", 0.383, 0.0221, 0.9064], ["La", 0.5079, 0.8502, 0.6184], ["La", 0.2431, 0.2974, 0.9278], ["O", 0.5431, 0.5246, 0.4808], ["O", 0.0233, 0.0319, 0.4902], ["O", 0.0354, 0.2298, 0.9519], ["La", 0.938, 0.2801, 0.8601], ["O", 0.9622, 0.9399, 0.7613], ["O", 0.206, 0.9936, 0.7857], ["La", 0.1434, 0.4199, 0.6352], ["La", 0.3454, 0.3568, 0.5353], ["La", 0.8626, 0.841, 0.5415], ["O", 0.4504, 0.8673, 0.7347], ["O", 0.645, 0.1563, 0.9922], ["O", 0.5306, 0.0277, 0.8655], ["La", 0.0804, 0.8779, 0.8291], ["La", 0.5016, 0.5097, 0.6142], ["Hf", 0.6361, 0.7986, 0.7339], ["O", 0.5387, 0.7688, 0.8286], ["O", 0.3704, 0.3769, 0.4548], ["O", 0.9208, 0.8504, 0.6197], ["O", 0.3344, 0.3617, 0.6138], ["O", 0.3253, 0.567, 0.5423], ["O", 0.7927, 0.123, 0.8498], ["O", 0.7685, 0.7189, 0.6951], ["O", 0.4097, 0.1363, 0.7827], ["La", 0.4127, 0.9264, 0.8048], ["La", 0.6263, 0.4542, 0.738], ["O", 0.8017, 0.0222, 0.9513], ["O", 0.1353, 0.8319, 0.6964], ["La", 0.8656, 0.6262, 0.6291], ["O", 0.5521, 0.1193, 0.6306], ["O", 0.6438, 0.2468, 0.7615], ["O", 0.4057, 0.6843, 0.653], ["O", 0.1183, 0.6105, 0.4556], ["La", 0.3337, 0.1437, 0.6185], ["La", 0.6166, 0.5404, 0.9001], ["O", 0.8706, 0.8766, 0.4596], ["La", 0.9545, 0.7406, 0.7334], ["La", 0.1391, 0.0407, 0.7171], ["La", 0.0049, 0.0071, 0.9295], ["La", 0.6136, 0.1509, 0.5518], ["O", 0.8844, 0.6409, 0.5538], ["O", 0.1423, 0.1039, 0.5755], ["O", 0.1271, 0.2531, 0.69], ["O", 0.3499, 0.8527, 0.9793], ["O", 0.5581, 0.6881, 0.5746], ["La", 0.7624, 0.3114, 0.6404], ["La", 0.6593, 0.1456, 0.9115], ["O", 0.3412, 0.1776, 0.8769], ["O", 0.6409, 0.5213, 0.82], ["O", 0.1059, 0.388, 0.5646], ["O", 0.6189, 0.11, 0.4646], ["La", 0.0053, 0.2195, 0.5381], ["O", 0.9568, 0.4656, 0.4871], ["O", 0.4637, 0.9381, 0.487], ["O", 0.7672, 0.2775, 0.498], ["O", 0.0904, 0.6236, 0.617], ["O", 0.7338, 0.4893, 0.5991], ["O", 0.4143, 0.5646, 0.8706], ["O", 0.4031, 0.147, 0.5472], ["O", 0.9857, 0.8112, 0.9643], ["La", 0.5163, 0.0818, 0.7129], ["O", 0.2659, 0.7827, 0.4885], ["O", 0.4555, 0.2472, 0.9549], ["O", 0.7079, 0.719, 0.4916], ["O", 0.52, 0.9726, 0.9484], ["O", 0.593, 0.4049, 0.6702], ["La", 0.1428, 0.5496, 0.8184], ["O", 0.8718, 0.3677, 0.9838], ["La", 0.8165, 0.1072, 0.7668], ["La", 0.4623, 0.7089, 0.5116], ["La", 0.5267, 0.2737, 0.8208], ["O", 0.9273, 0.4366, 0.6603], ["O", 0.6539, 0.9596, 0.7706], ["La", 0.3126, 0.7097, 0.7168], ["O", 0.1358, 0.6448, 0.9858], ["O", 0.7615, 0.6802, 0.8698], ["O", 0.1525, 0.3546, 0.8623], ["O", 0.1156, 0.5509, 0.7404], ["O", 0.9275, 0.8699, 0.8792], ["O", 0.7678, 0.5632, 0.9518], ["O", 0.8319, 0.4958, 0.758], ["Hf", 0.4651, 0.6085, 0.8095], ["La", 0.3061, 0.6872, 0.9167], ["O", 0.6926, 0.9416, 0.5769], ["La", 0.7892, 0.0025, 0.6393], ["La", 0.7152, 0.8767, 0.8427], ["O", 0.6459, 0.3342, 0.8867], ["O", 0.3244, 0.0479, 0.684], ["O", 0.0787, 0.8158, 0.5477]]}, "definitions": "The barrier for holes is the channel's valence edge less the insulator's, and that for electrons is the insulator's conduction edge less the channel's. By our own rule, the glass's valence edge passes over one filled level for every 20 anions, which in oxides usually puts it 0.2 to 0.7 eV under the highest, and with nitrogen can put it further. Its conduction edge passes over up to as many empty levels that are spread over fewer than ten atoms.", "run_times": ["r²SCAN and HSE06 on the channel's crystal in our DFT code (8 atoms): 40 s on 16 vCPUs (AMD EPYC).", "melt, quench and vibrations of the glass with PET-MAD, 6 runs (92 atoms): 702 to 2,034 s each on 4 vCPUs (AMD EPYC, Intel Xeon).", "r²SCAN relaxation of the glass in our DFT code, 6 runs (92 atoms): 170 to 773 s each on 16 vCPUs (AMD EPYC, Intel Xeon).", "levels of the glass in our DFT code, once with HSE06 and twice with dielectric-dependent PBE0, 6 runs (92 atoms): 469 to 843 s each on 16 vCPUs (AMD EPYC, Intel Xeon).", "melt and quench of the insulator on the channel with PET-MAD, 10 runs (206 atoms): 368 to 1,151 s each on 16 vCPUs (AMD EPYC, Intel Xeon).", "r²SCAN relaxation of the stack in our DFT code, 10 runs (206 atoms): 172 to 682 s each on 16 vCPUs (AMD EPYC, Intel Xeon)."]}